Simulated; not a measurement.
{"material": "amorphous Mg₀.₈Ti₀.₂O₁.₀₃N₀.₁₁ on InP", "family": "amorphous insulators on silicon, germanium and other cubic channels", "design": {"channel": "InP", "host": "Mg", "guest": "Ti", "share": 0.2, "nitrogen": 0.1}, "what": "one periodic stack of amorphous Mg₀.₈Ti₀.₂O₁.₀₃N₀.₁₁ and InP(001), with two interfaces", "formula": "In48Mg64Ti16N10O93P40", "method": "A stack is periodic, with two abrupt interfaces on InP(001), and has no native oxide, interlayer, hydrogen or fixed charge. Both of the channel's faces end in In. The insulator has just enough extra anions to take the electrons of the faces' cut bonds. The insulator was melted and quenched between the faces by the learned potential PET-MAD, with every mass set to 25 u, under restraints that keep the channel whole, its back bonds free of anions, the anions apart and the film unpolarised. Then r²SCAN relaxed it for up to about eight steps at one k-point, with the channel's inner planes held, and lined up the two sides by the potentials at their atoms. The insulator's edges are medians over 6 cells of the glass alone, which PET-MAD quenched and r²SCAN relaxed. They are from PBE0 with 1/ε∞ of exact exchange, in one snapshot of PET-MAD's zero-point and 300 K vibrations. The channel's edges are HSE06's at r²SCAN's lattice, with the valence edge raised as spin–orbit coupling raises r²SCAN's. The code is our DFT code, but for the channel's lattice and spin–orbit shift and the glass's ε∞, which are VASP's.", "check_against_measurements": {"summary": "This method failed its check, against internal photoemission from one group on 12 channels and photoemission from seven groups on silicon. Between channels, a change in the insulator's conduction edge over the channel's valence edge was 0.68 eV off (root mean square), where 0.5 was allowed and predicting no change gives 0.70. A change of insulator was 0.69 eV off for electrons, against 0.64, and 0.87 for holes, against 0.92. Without silica, both were about twice as far off as predicting no change. Against internal photoemission, the conduction edges of insulators other than silica lay 0.5 eV too low on silicon, on average, and 0.5 eV too high on germanium. Barriers for holes were 0.7 eV too high on average, and Al₂O₃'s and HfO₂'s on silicon 0.9 to 2.3 eV too high. Nine of the alloy channels weren't compared, SiGe among them. The channel's gap, which the barrier for electrons subtracts, is unchecked, as are the density, the permittivity and the bonds.", "properties": {}}, "caveats": ["The potential feels no long-range field, and it sets where the ions near the interface end up, and so the interface's dipole. Melting eight pairs again in r²SCAN moved their mean barriers by up to 0.7 eV, and the standard errors leave that out.", "A stack has a gap if r²SCAN gives it over 0.3 eV at its one k-point. The others are averaged in, and the mean is unsound if they are the majority.", "By our own rule, a cell is partly crystallised if its cations' strongest Bragg peak is over half a perfect crystal's. Glassy ones have 0.15 to 0.4 of it, and some lie between.", "The hybrid's gaps of these glasses can miss those of real films by about 2 eV either way. Silica's is 9.9 eV against a measured 8.9 (Afanas'ev and Stesmans, 2000)."], "this_stack": {"electron_barrier_ev": 2.811, "hole_barrier_ev": 1.169, "r2scan_gap_at_one_k_point_ev": 1.361}, "mean_of_all_stacks": {"electron_barrier_ev": 2.229, "hole_barrier_ev": 1.75, "percent_with_a_gap": 100.0}, "partly_crystallised": false, "strongest_bragg_peak_of_the_cations": 0.26, "mean_atom_of_the_channel_faces": {"bonds_to_insulator_anions": 2.125, "bonds_to_insulator_cations": 0.625, "bonds_along_the_face": 0.0, "share_with_under_four_bonds": 0.062}, "largest_force_left_ev_angstrom": 0.116, "quench_ps": 14.7, "structure_from_learned_potential": {"lattice_angstrom": [[11.81, 0.0, 0.0], [0.0, 11.81, 0.0], [0.0, 0.0, 32.913]], "sites_fractional": [["In", 0.9635, 0.986, 0.4595], ["In", 0.2843, 0.2904, 0.4452], ["In", 0.9926, 0.4769, 0.4512], ["In", 0.2493, 0.7701, 0.4427], ["In", 0.4813, 0.9812, 0.4457], ["In", 0.7519, 0.271, 0.4599], ["In", 0.4955, 0.5257, 0.4518], ["In", 0.7627, 0.7659, 0.4456], ["P", 0.126, 0.3759, 0.4021], ["P", 0.3813, 0.1328, 0.404], ["P", 0.1061, 0.8864, 0.4056], ["P", 0.375, 0.6366, 0.4017], ["P", 0.6245, 0.3842, 0.4105], ["P", 0.8707, 0.1341, 0.4099], ["P", 0.6248, 0.8768, 0.4009], ["P", 0.8838, 0.6245, 0.4065], ["In", 0.9975, 0.2447, 0.3598], ["In", 0.2472, 0.0031, 0.3603], ["In", 0.0013, 0.7513, 0.3586], ["In", 0.2508, 0.5035, 0.3581], ["In", 0.5074, 0.2558, 0.3595], ["In", 0.755, 0.0088, 0.3601], ["In", 0.5036, 0.7526, 0.3564], ["In", 0.7514, 0.502, 0.3609], ["P", 0.125, 0.125, 0.314], ["P", 0.375, 0.375, 0.314], ["P", 0.125, 0.625, 0.314], ["P", 0.375, 0.875, 0.314], ["P", 0.625, 0.125, 0.314], ["P", 0.875, 0.375, 0.314], ["P", 0.625, 0.625, 0.314], ["P", 0.875, 0.875, 0.314], ["In", 0.0, 0.0, 0.2691], ["In", 0.25, 0.25, 0.2691], ["In", 0.0, 0.5, 0.2691], ["In", 0.25, 0.75, 0.2691], ["In", 0.5, 0.0, 0.2691], ["In", 0.75, 0.25, 0.2691], ["In", 0.5, 0.5, 0.2691], ["In", 0.75, 0.75, 0.2691], ["P", 0.125, 0.375, 0.2243], ["P", 0.375, 0.125, 0.2243], ["P", 0.125, 0.875, 0.2243], ["P", 0.375, 0.625, 0.2243], ["P", 0.625, 0.375, 0.2243], ["P", 0.875, 0.125, 0.2243], ["P", 0.625, 0.875, 0.2243], ["P", 0.875, 0.625, 0.2243], ["In", 0.0, 0.25, 0.1794], ["In", 0.25, 0.0, 0.1794], ["In", 0.0, 0.75, 0.1794], ["In", 0.25, 0.5, 0.1794], ["In", 0.5, 0.25, 0.1794], ["In", 0.75, 0.0, 0.1794], ["In", 0.5, 0.75, 0.1794], ["In", 0.75, 0.5, 0.1794], ["P", 0.125, 0.125, 0.1346], ["P", 0.375, 0.375, 0.1346], ["P", 0.125, 0.625, 0.1346], ["P", 0.375, 0.875, 0.1346], ["P", 0.625, 0.125, 0.1346], ["P", 0.875, 0.375, 0.1346], ["P", 0.625, 0.625, 0.1346], ["P", 0.875, 0.875, 0.1346], ["In", 0.0045, 0.9951, 0.088], ["In", 0.2554, 0.2452, 0.0877], ["In", 0.007, 0.495, 0.0903], ["In", 0.2455, 0.7556, 0.0888], ["In", 0.5017, 0.9983, 0.0885], ["In", 0.7527, 0.2481, 0.0887], ["In", 0.5098, 0.4938, 0.0888], ["In", 0.7466, 0.7532, 0.0879], ["P", 0.1259, 0.369, 0.0435], ["P", 0.3925, 0.1315, 0.0426], ["P", 0.119, 0.8697, 0.0415], ["P", 0.3862, 0.6307, 0.0484], ["P", 0.6445, 0.3824, 0.0416], ["P", 0.8773, 0.1215, 0.0431], ["P", 0.6143, 0.8667, 0.0409], ["P", 0.8826, 0.6261, 0.0472], ["In", 0.9716, 0.2693, 0.996], ["In", 0.2539, 0.0006, 0.0025], ["In", 0.0108, 0.6871, 0.9897], ["In", 0.2697, 0.5011, 0.0064], ["In", 0.5404, 0.2468, 0.9948], ["In", 0.7372, 0.007, 0.001], ["In", 0.4662, 0.7565, 0.9902], ["In", 0.8307, 0.4602, 0.0005], ["O", 0.7765, 0.5828, 0.6401], ["O", 0.6362, 0.6624, 0.48], ["O", 0.1899, 0.882, 0.6722], ["O", 0.0103, 0.25, 0.562], ["O", 0.8837, 0.1715, 0.8508], ["O", 0.1856, 0.169, 0.7991], ["O", 0.4853, 0.7779, 0.5494], ["O", 0.397, 0.7924, 0.6935], ["Mg", 0.1397, 0.0481, 0.7556], ["O", 0.7919, 0.9011, 0.8161], ["O", 0.6282, 0.8894, 0.6456], ["N", 0.8281, 0.8903, 0.4888], ["O", 0.2509, 0.1219, 0.9586], ["Mg", 0.2381, 0.7318, 0.9398], ["Mg", 0.5271, 0.6206, 0.5629], ["O", 0.9437, 0.632, 0.8624], ["Ti", 0.1286, 0.6894, 0.6026], ["O", 0.5737, 0.9949, 0.805], ["O", 0.4296, 0.0606, 0.8904], ["N", 0.7658, 0.2015, 0.5166], ["O", 0.006, 0.0493, 0.9512], ["O", 0.2613, 0.9605, 0.8417], ["O", 0.5424, 0.5084, 0.7848], ["Mg", 0.0544, 0.7905, 0.6987], ["Mg", 0.7136, 0.4979, 0.7761], ["O", 0.9232, 0.8526, 0.6629], ["O", 0.9045, 0.4549, 0.5757], ["Ti", 0.2615, 0.9612, 0.5916], ["O", 0.2536, 0.2223, 0.8828], ["Mg", 0.6961, 0.8408, 0.9238], ["N", 0.989, 0.3277, 0.7408], ["Mg", 0.6463, 0.2261, 0.5649], ["Mg", 0.2414, 0.5443, 0.7681], ["O", 0.2554, 0.6939, 0.4973], ["Mg", 0.4536, 0.628, 0.6838], ["Mg", 0.5945, 0.0547, 0.6574], ["Mg", 0.1104, 0.4615, 0.9401], ["Mg", 0.8296, 0.2282, 0.752], ["Mg", 0.3963, 0.3552, 0.5394], ["Mg", 0.3329, 0.8127, 0.5289], ["O", 0.069, 0.8035, 0.9458], ["O", 0.7958, 0.4033, 0.8907], ["Mg", 0.8502, 0.7618, 0.8456], ["Mg", 0.6357, 0.886, 0.8405], ["O", 0.2718, 0.172, 0.6465], ["O", 0.3853, 0.847, 0.772], ["O", 0.1596, 0.6052, 0.9727], ["Mg", 0.3145, 0.7941, 0.643], ["O", 0.7657, 0.0722, 0.6497], ["Mg", 0.5514, 0.3533, 0.6469], ["O", 0.1374, 0.5114, 0.885], ["O", 0.3908, 0.9358, 0.6208], ["Ti", 0.7571, 0.4784, 0.598], ["Mg", 0.4866, 0.0658, 0.5454], ["Mg", 0.5795, 0.8456, 0.7021], ["O", 0.5493, 0.4788, 0.6859], ["Ti", 0.6467, 0.6334, 0.8512], ["O", 0.1395, 0.6325, 0.7265], ["O", 0.5781, 0.6876, 0.7225], ["O", 0.3311, 0.9116, 0.4708], ["N", 0.1501, 0.4021, 0.6568], ["O", 0.3495, 0.4328, 0.8763], ["Mg", 0.8187, 0.9617, 0.6898], ["N", 0.2241, 0.8097, 0.5849], ["O", 0.8927, 0.9604, 0.5717], ["Mg", 0.9325, 0.3107, 0.8876], ["Mg", 0.3064, 0.7902, 0.8289], ["Ti", 0.3031, 0.2607, 0.7723], ["N", 0.5694, 0.0284, 0.7229], ["O", 0.6262, 0.2291, 0.8667], ["Mg", 0.1653, 0.0499, 0.6638], ["O", 0.1142, 0.025, 0.6053], ["O", 0.7418, 0.2968, 0.7073], ["O", 0.2597, 0.6329, 0.6409], ["O", 0.2445, 0.336, 0.5711], ["Ti", 0.3136, 0.0994, 0.8536], ["O", 0.6322, 0.1129, 0.9671], ["O", 0.3259, 0.527, 0.7133], ["O", 0.3097, 0.0355, 0.7281], ["O", 0.2907, 0.3966, 0.7976], ["O", 0.0352, 0.2995, 0.9363], ["Mg", 0.9016, 0.9298, 0.7718], ["Mg", 0.5595, 0.1567, 0.82], ["O", 0.7243, 0.8114, 0.5609], ["N", 0.5471, 0.5317, 0.8836], ["O", 0.5347, 0.8201, 0.9356], ["Mg", 0.3943, 0.9123, 0.917], ["O", 0.3676, 0.4197, 0.4793], ["O", 0.9434, 0.9005, 0.8799], ["O", 0.6701, 0.5367, 0.5566], ["O", 0.1287, 0.7622, 0.8318], ["Ti", 0.426, 0.4694, 0.9213], ["N", 0.7335, 0.7034, 0.8892], ["Ti", 0.0864, 0.6151, 0.8494], ["Mg", 0.4857, 0.6896, 0.7765], ["Mg", 0.897, 0.697, 0.6394], ["O", 0.7959, 0.5554, 0.7272], ["O", 0.8215, 0.8902, 0.9612], ["O", 0.0697, 0.018, 0.5072], ["O", 0.0539, 0.6519, 0.6542], ["Mg", 0.8643, 0.4139, 0.7053], ["O", 0.5403, 0.7463, 0.8384], ["Mg", 0.755, 0.5633, 0.5067], ["O", 0.1556, 0.8662, 0.75], ["Ti", 0.6807, 0.0085, 0.7602], ["N", 0.4977, 0.3315, 0.9403], ["Mg", 0.364, 0.5442, 0.6076], ["Mg", 0.675, 0.58, 0.6889], ["Mg", 0.2303, 0.0421, 0.4963], ["O", 0.0924, 0.4601, 0.5037], ["O", 0.0839, 0.5493, 0.7993], ["O", 0.9793, 0.7488, 0.5864], ["O", 0.8147, 0.3777, 0.7948], ["O", 0.4921, 0.2295, 0.5455], ["Mg", 0.3338, 0.2521, 0.9344], ["O", 0.0905, 0.0829, 0.872], ["Mg", 0.9973, 0.5604, 0.5415], ["O", 0.4792, 0.6629, 0.6227], ["Ti", 0.962, 0.9143, 0.9357], ["O", 0.0454, 0.3199, 0.8409], ["Mg", 0.0001, 0.9048, 0.6136], ["Mg", 0.1361, 0.3037, 0.5286], ["O", 0.3262, 0.7774, 0.8902], ["O", 0.9401, 0.3068, 0.66], ["Mg", 0.4699, 0.6974, 0.8985], ["Mg", 0.0931, 0.9243, 0.8462], ["Mg", 0.7408, 0.9615, 0.6045], ["Mg", 0.2513, 0.5431, 0.5193], ["Mg", 0.0837, 0.7225, 0.7738], ["Mg", 0.0127, 0.3607, 0.611], ["Mg", 0.4245, 0.4999, 0.8286], ["O", 0.7296, 0.8673, 0.7334], ["O", 0.1447, 0.5743, 0.5692], ["N", 0.7004, 0.3387, 0.611], ["O", 0.8472, 0.4251, 0.4854], ["Mg", 0.7564, 0.2703, 0.8324], ["O", 0.2323, 0.269, 0.7247], ["Ti", 0.295, 0.8772, 0.7253], ["Mg", 0.5226, 0.8236, 0.607], ["Mg", 0.6314, 0.3729, 0.8974], ["O", 0.6834, 0.1803, 0.7813], ["Mg", 0.0099, 0.0825, 0.5582], ["Ti", 0.0425, 0.1577, 0.8297], ["O", 0.5713, 0.9763, 0.4992], ["Ti", 0.8642, 0.8127, 0.5408], ["O", 0.3259, 0.86, 0.9708], ["O", 0.3934, 0.3938, 0.6306], ["O", 0.2752, 0.4045, 0.954], ["Mg", 0.3768, 0.1779, 0.6944], ["Mg", 0.4669, 0.4407, 0.735], ["O", 0.3408, 0.6336, 0.8044], ["Mg", 0.7881, 0.2344, 0.6535], ["O", 0.3982, 0.1464, 0.808], ["Mg", 0.6078, 0.8149, 0.5151], ["Mg", 0.8781, 0.3201, 0.5359], ["Ti", 0.2638, 0.3172, 0.626], ["O", 0.398, 0.5226, 0.5511], ["Mg", 0.1195, 0.1516, 0.9251], ["Mg", 0.8427, 0.5633, 0.9031], ["O", 0.4472, 0.2738, 0.7441], ["Mg", 0.2066, 0.3711, 0.8554], ["O", 0.3262, 0.0017, 0.5437], ["O", 0.7476, 0.6449, 0.8062], ["Ti", 0.1875, 0.5501, 0.6815], ["O", 0.5269, 0.2022, 0.6686], ["Mg", 0.4406, 0.008, 0.7697], ["Mg", 0.5936, 0.1057, 0.9072], ["Mg", 0.7237, 0.0346, 0.5192], ["O", 0.0712, 0.1161, 0.705], ["O", 0.0202, 0.0192, 0.7996], ["O", 0.2232, 0.2062, 0.4937], ["O", 0.8329, 0.0575, 0.7412], ["O", 0.9451, 0.7797, 0.7517], ["Mg", 0.8292, 0.0136, 0.8592], ["O", 0.9279, 0.5505, 0.9548], ["O", 0.8843, 0.6647, 0.5183], ["Mg", 0.7906, 0.7144, 0.7514], ["O", 0.6362, 0.0544, 0.5733], ["Mg", 0.9782, 0.4127, 0.794], ["Mg", 0.601, 0.2164, 0.7242], ["O", 0.4009, 0.6153, 0.9486], ["O", 0.6859, 0.9761, 0.8883], ["Ti", 0.0693, 0.2753, 0.6995]]}, "structure_after_r2scan": {"lattice_angstrom": [[11.81, 0.0, 0.0], [0.0, 11.81, 0.0], [0.0, 0.0, 32.913]], "sites_fractional": [["In", 0.9532, 0.978, 0.4599], ["In", 0.2781, 0.2843, 0.445], ["In", 0.9807, 0.4683, 0.4517], ["In", 0.2403, 0.7633, 0.442], ["In", 0.4727, 0.9725, 0.4453], ["In", 0.7399, 0.2608, 0.4589], ["In", 0.4879, 0.5202, 0.452], ["In", 0.7542, 0.7564, 0.4463], ["P", 0.1206, 0.3737, 0.4023], ["P", 0.3786, 0.1292, 0.4039], ["P", 0.0997, 0.8844, 0.4053], ["P", 0.3707, 0.6331, 0.4015], ["P", 0.6183, 0.382, 0.4099], ["P", 0.8669, 0.13, 0.4099], ["P", 0.6208, 0.8727, 0.401], ["P", 0.8798, 0.6202, 0.4067], ["In", 0.995, 0.2416, 0.3603], ["In", 0.2441, 0.0002, 0.3611], ["In", 0.9976, 0.7475, 0.3589], ["In", 0.2471, 0.5001, 0.3587], ["In", 0.5049, 0.2535, 0.3598], ["In", 0.7519, 0.0052, 0.3605], ["In", 0.5003, 0.7489, 0.3567], ["In", 0.7483, 0.4988, 0.3613], ["P", 0.125, 0.125, 0.314], ["P", 0.375, 0.375, 0.314], ["P", 0.125, 0.625, 0.314], ["P", 0.375, 0.875, 0.314], ["P", 0.625, 0.125, 0.314], ["P", 0.875, 0.375, 0.314], ["P", 0.625, 0.625, 0.314], ["P", 0.875, 0.875, 0.314], ["In", 0.0, 0.0, 0.2691], ["In", 0.25, 0.25, 0.2691], ["In", 0.0, 0.5, 0.2691], ["In", 0.25, 0.75, 0.2691], ["In", 0.5, 0.0, 0.2691], ["In", 0.75, 0.25, 0.2691], ["In", 0.5, 0.5, 0.2691], ["In", 0.75, 0.75, 0.2691], ["P", 0.125, 0.375, 0.2243], ["P", 0.375, 0.125, 0.2243], ["P", 0.125, 0.875, 0.2243], ["P", 0.375, 0.625, 0.2243], ["P", 0.625, 0.375, 0.2243], ["P", 0.875, 0.125, 0.2243], ["P", 0.625, 0.875, 0.2243], ["P", 0.875, 0.625, 0.2243], ["In", 0.0, 0.25, 0.1794], ["In", 0.25, 0.0, 0.1794], ["In", 0.0, 0.75, 0.1794], ["In", 0.25, 0.5, 0.1794], ["In", 0.5, 0.25, 0.1794], ["In", 0.75, 0.0, 0.1794], ["In", 0.5, 0.75, 0.1794], ["In", 0.75, 0.5, 0.1794], ["P", 0.125, 0.125, 0.1346], ["P", 0.375, 0.375, 0.1346], ["P", 0.125, 0.625, 0.1346], ["P", 0.375, 0.875, 0.1346], ["P", 0.625, 0.125, 0.1346], ["P", 0.875, 0.375, 0.1346], ["P", 0.625, 0.625, 0.1346], ["P", 0.875, 0.875, 0.1346], ["In", 0.998, 0.9992, 0.0897], ["In", 0.2531, 0.2472, 0.0878], ["In", 0.0062, 0.4927, 0.0903], ["In", 0.2514, 0.75, 0.0912], ["In", 0.5026, 0.9971, 0.0884], ["In", 0.7574, 0.2452, 0.0888], ["In", 0.5103, 0.4941, 0.089], ["In", 0.7417, 0.7574, 0.0886], ["P", 0.1212, 0.3654, 0.0425], ["P", 0.3901, 0.1294, 0.0422], ["P", 0.125, 0.8735, 0.0466], ["P", 0.3806, 0.6239, 0.0475], ["P", 0.6436, 0.3743, 0.0393], ["P", 0.8759, 0.119, 0.0403], ["P", 0.6085, 0.864, 0.0398], ["P", 0.8829, 0.6324, 0.0479], ["In", 0.0296, 0.2079, 0.9943], ["In", 0.2535, 0.9972, 0.0036], ["In", 0.0306, 0.719, 0.0026], ["In", 0.2609, 0.5015, 0.0029], ["In", 0.5308, 0.2379, 0.9927], ["In", 0.7305, 0.0027, 0.9989], ["In", 0.4512, 0.7515, 0.9905], ["In", 0.8032, 0.4821, 0.003], ["O", 0.7535, 0.5646, 0.6401], ["O", 0.6229, 0.6495, 0.4786], ["O", 0.1676, 0.86, 0.6727], ["O", 0.9927, 0.2343, 0.5616], ["O", 0.8633, 0.1484, 0.8523], ["O", 0.1614, 0.1484, 0.7991], ["O", 0.4677, 0.7599, 0.5497], ["O", 0.3749, 0.771, 0.6943], ["Mg", 0.1164, 0.0265, 0.7555], ["O", 0.7714, 0.8754, 0.8174], ["O", 0.6084, 0.871, 0.6454], ["N", 0.8199, 0.8803, 0.4886], ["O", 0.1949, 0.1383, 0.9702], ["Mg", 0.2226, 0.7152, 0.9384], ["Mg", 0.507, 0.602, 0.5645], ["O", 0.9213, 0.609, 0.8643], ["Ti", 0.1099, 0.6719, 0.6035], ["O", 0.5508, 0.975, 0.8053], ["O", 0.4022, 0.0423, 0.8925], ["N", 0.7494, 0.1874, 0.5151], ["O", 0.9857, 0.0447, 0.9501], ["O", 0.2435, 0.9377, 0.8402], ["O", 0.5207, 0.4874, 0.7852], ["Mg", 0.0319, 0.7694, 0.6991], ["Mg", 0.6927, 0.4754, 0.7767], ["O", 0.9016, 0.8339, 0.6628], ["O", 0.8845, 0.4389, 0.5753], ["Ti", 0.2432, 0.9436, 0.5919], ["O", 0.2312, 0.2028, 0.8862], ["Mg", 0.6811, 0.8214, 0.9241], ["N", 0.9687, 0.3046, 0.7415], ["Mg", 0.6287, 0.2105, 0.5634], ["Mg", 0.2181, 0.5226, 0.7684], ["O", 0.2415, 0.6833, 0.4961], ["Mg", 0.4321, 0.6078, 0.6845], ["Mg", 0.5742, 0.0361, 0.6585], ["Mg", 0.0758, 0.4521, 0.9428], ["Mg", 0.8066, 0.2076, 0.7532], ["Mg", 0.3781, 0.3388, 0.5396], ["Mg", 0.3162, 0.7991, 0.5295], ["O", 0.0587, 0.8028, 0.9473], ["O", 0.7675, 0.3761, 0.8868], ["Mg", 0.8283, 0.736, 0.8458], ["Mg", 0.6141, 0.866, 0.8402], ["O", 0.2517, 0.1517, 0.6468], ["O", 0.3641, 0.8245, 0.7724], ["O", 0.1358, 0.6018, 0.9746], ["Mg", 0.293, 0.7754, 0.644], ["O", 0.745, 0.0544, 0.6501], ["Mg", 0.5307, 0.3335, 0.6473], ["O", 0.1153, 0.4937, 0.8869], ["O", 0.3705, 0.9153, 0.6214], ["Ti", 0.7366, 0.4609, 0.5977], ["Mg", 0.4719, 0.0483, 0.545], ["Mg", 0.5582, 0.8254, 0.7023], ["O", 0.5269, 0.4579, 0.6864], ["Ti", 0.6248, 0.6126, 0.8519], ["O", 0.1167, 0.6116, 0.7273], ["O", 0.5585, 0.667, 0.7228], ["O", 0.3205, 0.9053, 0.4691], ["N", 0.1308, 0.3826, 0.6563], ["O", 0.3269, 0.411, 0.876], ["Mg", 0.7981, 0.9436, 0.6902], ["N", 0.2034, 0.7929, 0.5848], ["O", 0.877, 0.944, 0.5715], ["Mg", 0.9094, 0.2893, 0.8894], ["Mg", 0.2856, 0.7679, 0.8284], ["Ti", 0.2799, 0.2401, 0.7728], ["N", 0.545, 0.0082, 0.7229], ["O", 0.5998, 0.2079, 0.8663], ["Mg", 0.1468, 0.0287, 0.6648], ["O", 0.0963, 0.0065, 0.6057], ["O", 0.721, 0.2769, 0.7077], ["O", 0.2377, 0.6146, 0.6413], ["O", 0.2265, 0.3173, 0.5712], ["Ti", 0.2865, 0.0782, 0.8541], ["O", 0.6225, 0.1058, 0.9649], ["O", 0.3036, 0.5064, 0.7135], ["O", 0.2861, 0.0132, 0.7286], ["O", 0.2659, 0.3757, 0.798], ["O", 0.0172, 0.2827, 0.9362], ["Mg", 0.8762, 0.9073, 0.7719], ["Mg", 0.5357, 0.1388, 0.8188], ["O", 0.7089, 0.7964, 0.5591], ["N", 0.5227, 0.5134, 0.8839], ["O", 0.5183, 0.8011, 0.9352], ["Mg", 0.3799, 0.8912, 0.9147], ["O", 0.3617, 0.4121, 0.4783], ["O", 0.9259, 0.883, 0.8804], ["O", 0.6515, 0.5205, 0.5555], ["O", 0.1064, 0.7399, 0.8323], ["Ti", 0.4007, 0.4547, 0.9204], ["N", 0.7121, 0.6798, 0.8904], ["Ti", 0.0637, 0.5933, 0.8503], ["Mg", 0.4639, 0.6685, 0.7765], ["Mg", 0.8755, 0.6779, 0.6393], ["O", 0.7746, 0.5332, 0.7279], ["O", 0.8072, 0.8789, 0.9602], ["O", 0.0591, 0.0108, 0.5074], ["O", 0.0314, 0.6313, 0.6542], ["Mg", 0.8447, 0.3924, 0.7063], ["O", 0.5207, 0.7259, 0.839], ["Mg", 0.7401, 0.5492, 0.5066], ["O", 0.1327, 0.8448, 0.7511], ["Ti", 0.656, 0.9902, 0.7599], ["N", 0.4709, 0.3178, 0.9406], ["Mg", 0.3414, 0.5247, 0.6083], ["Mg", 0.6542, 0.5569, 0.6895], ["Mg", 0.2198, 0.0339, 0.4963], ["O", 0.0775, 0.4471, 0.504], ["O", 0.0608, 0.5264, 0.8005], ["O", 0.9587, 0.7305, 0.5865], ["O", 0.7938, 0.3542, 0.7947], ["O", 0.4749, 0.2121, 0.5431], ["Mg", 0.3037, 0.2469, 0.9379], ["O", 0.0794, 0.0576, 0.8701], ["Mg", 0.9789, 0.5465, 0.5423], ["O", 0.4572, 0.6441, 0.6232], ["Ti", 0.9466, 0.9048, 0.9349], ["O", 0.0235, 0.297, 0.8423], ["Mg", 0.9815, 0.8861, 0.6142], ["Mg", 0.1193, 0.2888, 0.5283], ["O", 0.3093, 0.7583, 0.8895], ["O", 0.9201, 0.2885, 0.6602], ["Mg", 0.4523, 0.6779, 0.8991], ["Mg", 0.0741, 0.9021, 0.8446], ["Mg", 0.7224, 0.9451, 0.6046], ["Mg", 0.2339, 0.5335, 0.5195], ["Mg", 0.0603, 0.7008, 0.7742], ["Mg", 0.993, 0.3434, 0.6115], ["Mg", 0.4009, 0.4786, 0.8284], ["O", 0.7076, 0.8483, 0.734], ["O", 0.1268, 0.5598, 0.5691], ["N", 0.6801, 0.3219, 0.6105], ["O", 0.8344, 0.4124, 0.4845], ["Mg", 0.7359, 0.2534, 0.8351], ["O", 0.2105, 0.2465, 0.7248], ["Ti", 0.2719, 0.8543, 0.7262], ["Mg", 0.5011, 0.8049, 0.6079], ["Mg", 0.6023, 0.3518, 0.8965], ["O", 0.6595, 0.1601, 0.7809], ["Mg", 0.9951, 0.0666, 0.5591], ["Ti", 0.02, 0.1357, 0.8292], ["O", 0.5581, 0.958, 0.4993], ["Ti", 0.8499, 0.7983, 0.5407], ["O", 0.3116, 0.8572, 0.9696], ["O", 0.3748, 0.3737, 0.6296], ["O", 0.2483, 0.3986, 0.9532], ["Mg", 0.3552, 0.1564, 0.6952], ["Mg", 0.4436, 0.4197, 0.7354], ["O", 0.3185, 0.6121, 0.8043], ["Mg", 0.7678, 0.2168, 0.654], ["O", 0.3729, 0.1256, 0.8094], ["Mg", 0.5896, 0.7968, 0.5153], ["Mg", 0.8614, 0.3049, 0.5356], ["Ti", 0.2448, 0.2971, 0.6261], ["O", 0.377, 0.5069, 0.5517], ["Mg", 0.1006, 0.1384, 0.9194], ["Mg", 0.8175, 0.534, 0.9024], ["O", 0.4248, 0.2527, 0.7454], ["Mg", 0.1824, 0.352, 0.8574], ["O", 0.3104, 0.9836, 0.5439], ["O", 0.7266, 0.6218, 0.8072], ["Ti", 0.1649, 0.5303, 0.6817], ["O", 0.5051, 0.1831, 0.6691], ["Mg", 0.416, 0.986, 0.7706], ["Mg", 0.5714, 0.085, 0.9064], ["Mg", 0.7104, 0.0189, 0.5188], ["O", 0.0488, 0.0935, 0.7048], ["O", 0.9955, 0.9985, 0.7994], ["O", 0.2139, 0.1985, 0.4927], ["O", 0.8099, 0.0375, 0.7419], ["O", 0.9216, 0.7576, 0.7521], ["Mg", 0.8075, 0.9911, 0.8591], ["O", 0.8995, 0.4969, 0.9533], ["O", 0.8695, 0.6508, 0.5164], ["Mg", 0.7666, 0.6931, 0.7516], ["O", 0.6219, 0.039, 0.5722], ["Mg", 0.9574, 0.3893, 0.7949], ["Mg", 0.5792, 0.1985, 0.7248], ["O", 0.3739, 0.6016, 0.9492], ["O", 0.6641, 0.9551, 0.8883], ["Ti", 0.0483, 0.2526, 0.7]]}, "definitions": "The barrier for holes is the channel's valence edge less the insulator's, and that for electrons is the insulator's conduction edge less the channel's. By our own rule, the glass's valence edge passes over one filled level for every 20 anions, which in oxides usually puts it 0.2 to 0.7 eV under the highest, and with nitrogen can put it further. Its conduction edge passes over up to as many empty levels that are spread over fewer than ten atoms.", "run_times": ["r²SCAN and HSE06 on the channel's crystal in our DFT code (8 atoms): 28 s on 16 vCPUs (AMD EPYC).", "melt, quench and vibrations of the glass with PET-MAD, 6 runs (118 atoms): 1,181 to 2,520 s each on 4 vCPUs (AMD EPYC, Intel Xeon).", "r²SCAN relaxation of the glass in our DFT code, 6 runs (118 atoms): 210 to 645 s each on 16 vCPUs (AMD EPYC, Intel Xeon).", "levels of the glass in our DFT code, once with HSE06 and twice with dielectric-dependent PBE0, 6 runs (118 atoms): 359 to 879 s each on 16 vCPUs (AMD EPYC, Intel Xeon).", "melt and quench of the insulator on the channel with PET-MAD, 10 runs (271 atoms): 895 to 1,420 s each on 16 vCPUs (AMD EPYC, Intel Xeon).", "r²SCAN relaxation of the stack in our DFT code, 10 runs (271 atoms): 214 to 830 s each on 16 vCPUs (AMD EPYC, Intel Xeon)."]}